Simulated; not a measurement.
{"formula": "YPd6O8", "space_group": "Fm-3m", "property": "electric field gradients and quadrupole couplings", "method": {"name": "r²SCAN", "program": "dft", "known_error": "In our tests on 74 crystals, none a known magnet or with a U, 83 quadrupole couplings lay typically 10% from the measured ones, but small ones can be far off, and in four salts with nearly degenerate d orbitals Fe's Mössbauer splittings were mostly 1.6 to 3 times too large."}, "notes": ["The gradients are for atoms at rest. Vzz is the tensor's principal value of largest size. A coupling is the size of eQVzz/h, for the isotope's tabulated quadrupole moment Q (Stone, IAEA, INDC(NDS)-0833, 2021).", "The gradients are those of the magnetic state, whose order, uneven filling of the orbitals or slight distortion can give a site a gradient or an asymmetry that the structure's symmetry forbids. Where it makes a site's atoms differ, the largest is given. An NQR line leaves out the hyperfine field of that order, which would split it.", "The remaining notes are on the crystal's structure and ground state.", "Without a U, r²SCAN can turn an insulating oxide or halide with moments into a metal.", "r²SCAN can give a metal moments that are too large, or that the real one lacks, and can choose the wrong order."], "caution": "The crystal's structure or ground state is in some doubt; see the notes after the results.", "values": {"sites": {"Y": {"Vzz_1e21_V_per_m2": 0.0}, "Pd": {"Vzz_1e21_V_per_m2": null}, "O": {"Vzz_1e21_V_per_m2": -9.59, "asymmetry": 0.0, "Vzz_axis": "along ⟨111⟩", "isotope": "17O", "quadrupole_coupling_size_MHz": 5.93, "highest_NQR_line_MHz": 1.78}}}, "structure": {"cell": {"a": 9.589}, "sites": [["Y", "4a", 0, 0, 0], ["Pd", "24d", 0, 0.25, 0.25], ["O", "32f", 0.1411, 0.1411, 0.1411]], "relaxed_in": "r²SCAN", "starting_structure": "a guess, made by putting other elements into another crystal's structure, and relaxing or resizing it with learned potentials"}, "ground_state": {"method": "r²SCAN", "program": "dft", "energy_above_hull_meV_per_atom": 12, "magnetic_order": "ferromagnetic", "kind_of_order_is_decided_in_this_method": false}, "notes_on_the_results": {"notes": ["In 10²¹ V/m², Vzz comes out as −9.24 (asymmetry 0.10) at Pd. That isn't given as a value, since it's what is left of large parts that cancel, on which our codes have disagreed.", "Among the atoms of O, Vzz lies along 4 different directions.", "By Löwdin's projections, O's p orbital along the axis of Vzz holds 1.78 electrons, and the two across it 1.59 each on average. These counts move charge from anions to cations, so they compare only between sites with like neighbours, and to about 0.03 electron. In our tests an imbalance of under 0.2 electron followed the gradient poorly.", "The remaining notes are on the crystal's structure and ground state.", "The magnetic order is undecided, since the lowest states are too close to rank with confidence.", "The ground state's Fermi level lies about 0.2 eV below a gap of about 1.3 eV, with 1 hole between them for every 15 atoms."]}, "run_times": {"this_property": ["r²SCAN single point with electric field gradients (15 atoms, 1,024 k-points, spin-polarised): 28 s on 16 vCPUs (AMD EPYC).", "r²SCAN single point with electric field gradients (15 atoms, 432 k-points, spin-polarised): 44 s on 4 vCPUs (AMD EPYC).", "r²SCAN single point (15 atoms, 432 k-points, spin-polarised): 50 s on 4 vCPUs (AMD EPYC).", "Together these used 14 vCPU-minutes."]}}